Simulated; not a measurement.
{"formula": "Ag6SeSF2", "space_group": "P1", "property": "elastic stiffness", "method": {"name": "r²SCAN, from the stresses under strains of about 1% with the atoms relaxed, at 0 K", "program": "dft", "known_error": "In our tests of r²SCAN on semiconductors and insulators without moments, the bulk modulus was typically 6% from the measured one (167 crystals), and the shear modulus 4%, mostly too high (57)."}, "notes": ["The constants are the independent ones, in Voigt's notation, with x along a and y in the plane of a and b.", "The first three moduli are a polycrystal's, as Hill's means of Reuss's and Voigt's bounds, and they give the sound speeds and the Debye temperature. The hydrostatic bulk modulus is a single crystal's, in the limit of zero pressure. The minimum conductivity is Cahill's estimate of what vibrations alone would carry in the same solid fully disordered, at high temperature, and isn't the crystal's.", "An elastically stable crystal can still have unstable vibrations.", "The remaining notes are on the crystal's structure and ground state.", "r²SCAN puts Cu's and Ag's filled d levels too high, so such a compound's gap is typically 0.6 to 1.1 eV too narrow, and can close."], "caution": "Some of these results are doubtful; see the notes after them.", "structure": {"cell": {"a": 6.123, "b": 6.396, "c": 6.385, "alpha": 61.15, "beta": 64.39, "gamma": 62.47}, "sites": [["Ag", "1a", 0, 0, 0], ["Ag", "1a", 0.0258, 0.6277, 0.8346], ["Ag", "1a", 0.0957, 0.4034, 0.5078], ["Ag", "1a", 0.3201, 0.8047, 0.3064], ["Ag", "1a", 0.5473, 0.837, 0.6215], ["Ag", "1a", 0.6477, 0.2969, 0.3427], ["Se", "1a", 0.3668, 0.1815, 0.8189], ["S", "1a", 0.7907, 0.6831, 0.2613], ["F", "1a", 0.6752, 0.4451, 0.9342], ["F", "1a", 1.0003, 0.0489, 0.5359]], "relaxed_in": "r²SCAN", "starting_structure": "a calculated one from the Alexandria database"}, "values": {"bulk_modulus_GPa": 46.0, "shear_modulus_GPa": 7.5, "young_modulus_GPa": 21.4, "poisson_ratio": 0.42, "elastically_stable": true, "elastic_constants_GPa": {"C11": 50.9, "C12": 39.2, "C13": 38.1, "C22": 70.7, "C23": 47.8, "C33": 64.6, "C44": 14.4, "C55": 9.7, "C66": 3.0, "C14": -6.4, "C15": -1.1, "C16": 1.8, "C24": 3.2, "C25": 2.3, "C26": 0.6, "C34": -4.5, "C35": -0.9, "C36": 2.0, "C45": 1.3, "C46": -0.6, "C56": -2.6}, "density_g_per_cm3": 7.07, "hydrostatic_bulk_modulus_GPa": 43.4, "bulk_modulus_bounds_GPa": [43.4, 48.5], "shear_modulus_bounds_GPa": [5.6, 9.5], "universal_anisotropy_index": 3.6, "bulk_over_shear_modulus": 6.1, "young_moduli_along_x_y_z_GPa": [22.2, 25.7, 26.3], "linear_compressibilities_along_x_y_z_per_TPa": [15.5, 0.86, 6.72], "longitudinal_sound_speed_km_per_s": 2.81, "transverse_sound_speed_km_per_s": 1.03, "mean_sound_speed_km_per_s": 1.17, "debye_temperature_K": 131, "minimum_lattice_thermal_conductivity_W_per_m_K": 0.39}, "ground_state": {"method": "r²SCAN", "program": "dft", "energy_above_hull_meV_per_atom": 17, "magnetic_order": "none"}, "notes_on_the_results": {"notes": ["The crystal is so anisotropic that its polycrystal's shear modulus, and what follows from that, is only a rough guide."]}, "run_times": {"this_property": ["r²SCAN relaxation in a fixed cell for the elastic constants, 13 runs (10 atoms, 294 k-points): from 33 s (2 steps) to 85 s (5 steps) on 16 vCPUs (AMD EPYC), summing to 14 min.", "r²SCAN single point for the elastic constants (10 atoms, 294 k-points): 19 s on 16 vCPUs (AMD EPYC).", "Together these used 3.7 vCPU-hours."]}}